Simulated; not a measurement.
{"formula": "Rb2Na3InBr6", "space_group": "C2/m", "property": "Bader charges", "method": {"name": "r²SCAN+rVV10, with Bader's analysis of the density", "program": "our DFT code", "known_error": "In our tests on over 100 crystals, our DFT code's and VASP's mean charges of an element differed by 0.01 e in the median, and by about 0.3 e at most, in perchlorates, where our DFT code's match a calculation with all the electrons."}, "notes": ["A Bader charge is not an oxidation state: in a salt it's usually smaller, and in an alloy it also counts how the atoms share the space.", "Our own script averages the atoms' charges, and gives any maximum of the density on a bond between two like atoms of a non-metal or metalloid to those atoms.", "The remaining notes are on the crystal's structure and ground state.", "The gap of a halide in r²SCAN+rVV10 is typically 25 to 35% too narrow, by our tests."], "values": {"mean_charges_e": {"Rb": 0.82, "Na": 0.88, "In": 0.7, "Br": -0.83}, "mean_basin_volumes_Å3": {"Rb": 28.0, "Na": 9.9, "In": 32.3, "Br": 43.3}}, "structure": {"cell": {"a": 19.712, "b": 4.398, "c": 9.088, "beta": 106.18}, "sites": [["Rb", "4i", 0.3355, 0, 0.1735], ["Na", "2a", 0, 0, 0], ["Na", "4i", 0.3331, 0, 0.6687], ["In", "2c", 0, 0, 0.5], ["Br", "4i", 0.1583, 0, 0.1019], ["Br", "4i", 0.1729, 0, 0.5558], ["Br", "4i", 0.4899, 0, 0.7651]], "relaxed_in": "r²SCAN+rVV10", "starting_structure": "a calculated one from the Alexandria database"}, "ground_state": {"method": "r²SCAN+rVV10", "program": "our DFT code", "energy_above_hull_meV_per_atom": 39, "magnetic_order": "none"}, "run_times": {"this_property": ["Our DFT code, r²SCAN+rVV10 single point with Bader charges (12 atoms, 108 k-points): 16 s on 16 vCPUs (Intel Xeon)."]}}